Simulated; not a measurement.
{"formula": "Sr3AsN", "space_group": "P2_1/m", "property": "effective masses", "method": {"name": "r²SCAN+rVV10 without spin–orbit coupling or phonons, as the bare bands' conductivity masses, averaged over each edge's carriers at 300 K", "program": "The DFT code and BoltzTraP2 26.3.1"}, "notes": ["A carrier's mass is the harmonic mean over directions.", "The distance to the next band is the least at one k-point, among the states within 0.1 eV of the edge.", "Coordinates of k are in the reciprocal axes of the conventional cell."], "caution": "Some of these results are doubtful; see the notes after them.", "values": {"electron_mass_mₑ": 0.27, "electron_masses_by_direction_mₑ": {"at 10° from c": 0.25, "at 10° from the normal to the bc plane": 0.26, "along b": 0.32}, "electron_density_of_states_mass_mₑ": 0.26, "effective_density_of_conduction_states_at_300_K_per_cm3": 3.4e+18, "conduction_bottom_at": "Γ", "distance_to_the_next_conduction_band_eV": 0.98, "hole_mass_mₑ": 1.5, "hole_masses_by_direction_mₑ": {"along b": 0.53, "at 2° from [101]": 14, "at 6° from [10−1]": 41}, "hole_density_of_states_mass_mₑ": 4.0, "effective_density_of_valence_states_at_300_K_per_cm3": 2e+20, "valence_top_at": "zone-boundary point k = (0.5, 0, 0)", "distance_to_the_next_valence_band_eV": 0.04}, "structure": {"cell": {"a": 7.312, "b": 5.266, "c": 8.375, "beta": 104.94}, "sites": [["Sr", "2e", 0.0112, 0.25, 0.1317], ["Sr", "2e", 0.3345, 0.25, 0.8483], ["Sr", "2e", 0.7074, 0.25, 0.6254], ["As", "2e", 0.4816, 0.25, 0.2486], ["N", "2e", 0.0044, 0.25, 0.8349]], "relaxed_in": "r²SCAN+rVV10", "starting_structure": "a calculated one from the Alexandria database"}, "ground_state": {"method": "r²SCAN+rVV10", "program": "dft", "energy_above_hull_meV_per_atom": 130, "magnetic_order": "none"}, "notes_on_the_results": {"notes": ["The gap of these bands, 0.61 eV, is well under HSE06's with spin–orbit coupling, 1.12, so a light band's mass is probably too light.", "The remaining notes are on the crystal's structure and ground state.", "The crystal lies 130 meV per atom above another structure of this formula, one built by analogy with a form of Ca₃AsN, in space group Pnma.", "At its size, the gap in r²SCAN+rVV10 is typically 20 to 40% too narrow, by our tests, and can be under half the real one."], "on_the_method": {"known_error": "These bands' gap is far from HSE06's, which our tests don't cover, and a light band's mass can then be off by a factor of two or more."}}, "run_times": {"this_property": ["r²SCAN+rVV10 single point with band energies, 6 runs (10 atoms, 80 k-points): from 4 s (bands at 55 k-points) to 15 s (bands at 320 k-points) on 16 vCPUs, summing to 73 s.", "BoltzTraP2, band interpolation and Boltzmann transport (10 atoms, 6 bands, 620 irreducible k-points): 30 s on 4 vCPUs (AMD EPYC).", "Together these used 21 vCPU-minutes."]}}